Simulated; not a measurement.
{"material": "amorphous Hf₄₆Zr₃₄Mg₁₂Sr₈ oxynitride with 6% N", "nominal_atomic_percent": {"Hf": 16.74, "Mg": 4.37, "N": 3.82, "O": 59.79, "Sr": 2.91, "Zr": 12.37}, "how_its_cells_were_made": "The learned potential PET-MAD-S 1.6 cooled 6 melts of about 102 atoms (starting temperature 4400 to 4500 K) at 97 to 300 K/ps, with its pressure corrected to DFT's, to 45% of their starting temperature, and then to 300 K in a few ps. VASP, in r²SCAN+rVV10 without spin, then relaxed each glass's atoms and volume at 0 K. Springs kept the hot anions from pairing. So fast a quench leaves more disorder than a real glass has, and the composition may really crystallise or unmix.", "cell": "Number 3 of 6. One cell's values scatter about the glass's.", "atoms_in_the_cell": {"Hf": 17, "Mg": 4, "N": 4, "O": 61, "Sr": 3, "Zr": 13}, "structure": {"method": "A learned potential's quench, last relaxed in r²SCAN+rVV10 by our DFT code.", "cubic_cell_side_angstrom": 11.005, "positions_angstrom": {"Hf": [[2.95, 0.28, 9.13], [6.11, 3.67, 3.81], [0.46, 8.98, 0.55], [1.16, 10.61, 6.14], [5.24, 9.34, 10.77], [10.74, 1.13, 0.08], [4.27, 3.5, 8.75], [9.56, 0.44, 3.25], [6.76, 1.44, 0.86], [6.97, 7.76, 8.69], [8.31, 9.79, 0.67], [3.87, 3.55, 0.95], [1.12, 4.14, 10.4], [6.45, 0.54, 8.53], [9.57, 7.72, 6.25], [2.73, 7.11, 1.44], [9.77, 2.47, 7.72]], "Mg": [[7.03, 3.98, 9.73], [6.81, 7.44, 4.5], [0.85, 9.5, 3.28], [7.61, 10.37, 6.12]], "N": [[0.8, 7.74, 2.16], [7.05, 0.03, 10.37], [8.92, 1.05, 1.32], [10.91, 3.12, 0.56]], "O": [[7.94, 4.45, 3.03], [9.86, 2.53, 3.44], [0.32, 5.76, 9.39], [2.87, 4.92, 7.82], [2.82, 3.11, 10.13], [2.98, 6.84, 3.49], [3.27, 10.28, 5.81], [10.43, 9.45, 6.87], [9.63, 9.56, 2.25], [6.05, 2.43, 9.0], [9.71, 7.86, 0.33], [3.72, 1.71, 7.83], [9.13, 7.52, 8.39], [7.58, 9.68, 8.07], [1.41, 0.91, 10.12], [5.85, 0.37, 5.91], [7.52, 3.44, 5.43], [2.86, 9.62, 2.82], [3.52, 10.47, 0.06], [7.14, 8.39, 10.82], [4.83, 10.45, 8.91], [6.58, 1.89, 2.93], [1.94, 10.02, 8.07], [0.89, 10.81, 1.48], [0.43, 6.59, 6.51], [5.28, 4.42, 7.26], [7.77, 7.33, 2.74], [5.85, 5.56, 4.83], [1.95, 8.06, 10.72], [5.05, 4.43, 2.27], [2.0, 4.89, 5.28], [5.06, 4.4, 10.4], [6.53, 6.8, 7.09], [9.3, 5.44, 0.9], [9.64, 1.45, 9.44], [10.03, 10.11, 10.37], [10.22, 7.66, 4.32], [2.42, 5.2, 0.77], [7.47, 5.95, 9.71], [5.06, 7.96, 9.31], [3.66, 7.2, 6.05], [8.76, 5.81, 5.78], [2.51, 2.36, 1.98], [8.27, 0.93, 7.38], [4.23, 0.7, 3.61], [10.59, 3.57, 6.08], [4.41, 3.22, 4.94], [7.96, 8.54, 5.61], [7.49, 3.27, 0.44], [4.53, 7.86, 1.02], [10.86, 0.81, 7.25], [5.54, 8.97, 4.17], [8.04, 0.04, 4.35], [6.5, 10.35, 1.75], [8.39, 3.97, 8.18], [0.2, 0.02, 4.3], [1.99, 1.46, 5.69], [0.42, 3.38, 8.56], [4.73, 1.7, 0.83], [1.47, 8.69, 5.01], [10.69, 5.3, 3.49]], "Sr": [[2.81, 7.7, 8.35], [1.28, 2.91, 3.95], [6.43, 6.15, 1.05]], "Zr": [[9.26, 4.22, 4.6], [9.65, 7.02, 2.4], [6.09, 10.92, 3.71], [1.09, 6.7, 4.41], [9.15, 3.42, 1.58], [9.49, 6.34, 10.01], [4.04, 5.27, 5.81], [0.96, 4.79, 7.15], [3.08, 0.42, 1.81], [3.59, 8.72, 4.58], [3.97, 1.27, 5.7], [9.57, 10.56, 8.36], [7.2, 4.95, 6.82]]}}, "density": {"method": "The volume that VASP's r²SCAN+rVV10 gave after the learned potential's quench.", "known_error": "It was 4% from the measured density (root mean square) in 45 oxide glasses and dense films.", "g_per_cm3": 6.99}, "thermal_conductivity": {"method": "Calculated by the harmonic theory of Allen and Feldman, in r²SCAN+rVV10 without spin, by our plane-wave PAW DFT code. That relaxed the cell's atoms again at its volume, to 0.003 eV/Å, and found its force constants by perturbation theory, at 500 eV and Γ. They were interpolated to 4×4×4 wavevectors, with the long-ranged forces of the Born charges. A mode's diffusivity sums its couplings to the others by the heat flux, and we gave that sum's delta function a Gaussian's standard deviation of 1.1 meV, which is four spacings of the lower half of the modes. The modes have Bose–Einstein statistics, and the structure is frozen at every temperature. Anharmonicity, the long free paths of sound waves, any electrons' heat and a film's interfaces are left out.", "known_error": "It usually reads low, and it failed its check on films. For about 55 bulk oxide glasses at room temperature, it gave a median 0.8 of the measured value, and 0.65 to 1.1 for eight in ten. About a quarter of those were measured as diffusivities, which we multiplied by our own heat capacities. For 19 oxide and nitride films the median was 0.8 too, but that range was 0.5 to 1.6, and it predicted the changes between one laboratory's films no better than assuming none. In–Zn and In–Ga–Zn oxides read 0.45 to 0.75, and no oxide of Hf or Zr could be checked. Other temperatures are nearly unchecked, and the cold values can be much lower still, as Si₃N₄'s was at 100 K.", "at_300_k_w_per_m_k": 0.829, "along_x_y_and_z_at_300_k_w_per_m_k": [0.831, 0.827, 0.829], "by_temperature_w_per_m_k": {"100 K": 0.427, "150 K": 0.583, "200 K": 0.695, "250 K": 0.774, "300 K": 0.829, "400 K": 0.897, "500 K": 0.934, "600 K": 0.957}}, "dielectric_response": {"method": "Perturbation theory in r²SCAN+rVV10 by our DFT code, on a shifted 2×2×2 mesh, with the ions' part from the harmonic modes at Γ. One soft mode can dominate that part in a cell.", "known_error": "These weren't themselves checked against measurements. In 356 oxide cells both constants were a median 2% above those of a method in VASP, whose static constant erred by about 25% against measured oxides. That one was 1.6 to 1.8 times too high for five of nine films with much La or Zr, and only 0.4 to 0.6 of the four highest measured constants, those of Nb₂O₅, SrTa₂O₆, LaLuO₃ and a bismuth borate.", "electronic_dielectric_constant": 4.33, "static_dielectric_constant": 21.1, "mean_born_charges_e": {"Hf": 4.88, "Mg": 2.16, "N": -3.04, "O": -2.5, "Sr": 2.7, "Zr": 4.99}}, "notes_on_the_results": {"remarks": ["1 of the 6 melts showed Bragg peaks at first, and ended amorphous only when cooled again, faster."]}, "run_times": ["r²SCAN+rVV10 relaxation, perturbation theory with a field and Allen–Feldman sums in our DFT code (102 atoms): 812 s on 16 vCPUs (AMD EPYC)."]}